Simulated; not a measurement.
{"formula": "CrTe2F", "space_group": "R-3m", "property": "band gap", "method": {"name": "HSE06, without phonons or spin–orbit coupling", "program": "dft", "known_error": "In our tests HSE06 and r²SCAN disagreed on which magnets are half-metals, as on Co₂MnSi and Co₂FeSi, and we have no test of one spin's gap against measurement."}, "notes": ["HSE06 exaggerates a metal's splitting of the spins, and can make a half-metal of one that really has no such gap, or no moments.", "The calculation keeps the crystal's symmetry, so it could miss a gap that needs orbitals or charges to order, or atoms to pair.", "The remaining notes are on the crystal's structure and ground state.", "r²SCAN+rVV10 can give a metal moments that are too large, or that the real one lacks, and can choose the wrong order."], "structure": {"cell": {"a": 4.084, "c": 21.58}, "sites": [["Cr", "3a", 0, 0, 0], ["Te", "6c", 0, 0, 0.395], ["F", "3b", 0, 0, 0.5]], "relaxed_in": "r²SCAN+rVV10", "starting_structure": "a calculated one from the Alexandria database"}, "values": {"band_gap_eV": 0.0, "gap_of_one_spin_eV": 0.38}, "ground_state": {"method": "r²SCAN+rVV10", "program": "dft", "energy_above_hull_meV_per_atom": 596, "band_gap_eV": 0.0, "band_gap_with_spin_orbit_eV": 0.0, "magnetic_order": "ferromagnetic"}, "notes_on_the_results": {"notes": ["It is a half-metal in HSE06: the minority spin has a gap of 0.38 eV, with the Fermi level about 0.2 eV above the gap's lower edge.", "In r²SCAN+rVV10 it isn't a half-metal."]}, "run_times": {"this_property": ["HSE06 single point with band energies, 2 runs (4 atoms, 196 k-points, bands at 5 k-points, spin-polarised): 31 to 34 s each on 16 vCPUs (AMD EPYC).", "PBEsol+U single point, 6 runs (4 atoms, 36 k-points, spin-polarised): 4 to 6 s each on 4 vCPUs (AMD EPYC), summing to 31 s.", "PBEsol+U search for the lowest filling of the orbitals (4 atoms, 36 k-points, spin-polarised, light settings): 25 s on 4 vCPUs (AMD EPYC).", "Together these used 21 vCPU-minutes."]}}